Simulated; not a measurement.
{"formula": "Hf3Pd2Zn3", "space_group": "P-62m", "property": "Bader charges", "method": {"name": "r²SCAN, with Bader's analysis of the density", "program": "our DFT code", "known_error": "In our tests on over 100 crystals, our DFT code's and VASP's mean charges of an element differed by 0.01 e in the median, and by about 0.3 e at most, in perchlorates, where our DFT code's match a calculation with all the electrons."}, "notes": ["A Bader charge is not an oxidation state: in a salt it's usually smaller, and in an alloy it also counts how the atoms share the space.", "Our own script averages the atoms' charges, and gives any maximum of the density on a bond between two like atoms of a non-metal or metalloid to those atoms.", "Electrons between the atoms, as in an electride, count as an atom's unless the density has a maximum there.", "The values leave out spin–orbit coupling."], "structure": {"cell": {"a": 6.902, "c": 3.452}, "sites": [["Hf", "3f", 0.4035, 0, 0], ["Pd", "2d", "1/3", "2/3", 0.5], ["Zn", "3g", 0.7734, 0, 0.5]], "relaxed_in": "r²SCAN", "starting_structure": "a calculated one from the Alexandria database"}, "values": {"mean_charges_e": {"Hf": 1.61, "Pd": -1.67, "Zn": -0.5}, "mean_basin_volumes_Å3": {"Hf": 14.8, "Pd": 21.4, "Zn": 18.5}}, "ground_state": {"method": "r²SCAN", "program": "our DFT code", "energy_above_hull_meV_per_atom": 107, "magnetic_order": "none"}, "run_times": {"this_property": ["Our DFT code, r²SCAN single point with Bader charges (8 atoms, 686 k-points): 83 s on 4 vCPUs (Intel Xeon)."]}}